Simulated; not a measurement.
{"formula": "Mg3PoO6", "space_group": "R-3", "property": "spin–orbit splittings at the band edges", "method": {"name": "r²SCAN with spin–orbit coupling", "program": "dft", "known_error": "In our tests on 11 semiconductors with no atom heavier than tellurium, r²SCAN's split-off energies were typically 5% under the measured ones (in Carrier and Wei, arXiv:cond-mat/0403409), while its gaps are usually too narrow, and its spin splittings have had only one test against measurement (Sakano et al., arXiv:1205.3005)."}, "notes": ["The bands, and so the gap, were made self-consistent with spin–orbit coupling, with no atom moved.", "The crystal has an inversion, which with time reversal keeps every level twofold, so no band's spins are split.", "Coordinates of k are in the reciprocal axes of the conventional cell.", "The remaining notes are on the crystal's structure and ground state.", "Rough estimates, from structures that learned potentials relaxed, put some other structures of this formula higher, and DFT didn't calculate them.", "Nearly all the compounds of Po from which the hull is built are copies of like elements' compounds, so a missing competing phase is likelier than usual."], "caution": "The crystal's structure or ground state is in some doubt; see the notes after the results.", "values": {"r²SCAN_gap_without_the_coupling_eV": 2.17, "r²SCAN_gap_with_the_coupling_eV": 2.21, "valence_top_at": "zone-boundary point k = (0.5, 0.5, 0)", "conduction_bottom_at": "Γ", "valence_spin_splitting_meV": 0, "valence_spin_splitting_coefficient_α_eV_Å": 0, "conduction_spin_splitting_meV": 0, "conduction_spin_splitting_coefficient_α_eV_Å": 0}, "structure": {"cell": {"a": 8.765, "c": 10.578}, "sites": [["Mg", "18f", 0.04, 0.2641, 0.2122], ["Po", "3a", 0, 0, 0], ["Po", "3b", 0, 0, 0.5], ["O", "18f", 0.0244, 0.1888, 0.8769], ["O", "18f", 0.0277, 0.2105, 0.3999]], "relaxed_in": "r²SCAN", "starting_structure": "a guess, made by putting other elements into another crystal's structure, with its cell estimated from like compounds, by learned potentials and a fit to DFT's volumes"}, "ground_state": {"method": "r²SCAN", "program": "dft", "energy_above_hull_meV_per_atom": 32, "magnetic_order": "none"}, "notes_on_the_results": {"notes": ["Without the coupling, neither edge is a threefold level that lies clear of the other bands, so no split-off energy is given.", "The remaining notes are on the crystal's structure and ground state.", "Spin–orbit coupling narrows the gap in r²SCAN little, if at all. In our tests on such compounds of Pb, Bi or Po, that gap was typically 20 to 30% narrower than HSE06's, which may itself be too wide."]}, "run_times": {"this_property": ["r²SCAN+SOC single point with band energies (20 atoms, 54 k-points, with a search for the band edges over many further k-points): 5.4 min on 16 vCPUs (Intel Xeon)."]}}